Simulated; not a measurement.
{"formula": "Ti2CoNi", "space_group": "P4/mmm", "property": "relaxed structure and formation energy", "method": {"name": "r²SCAN", "program": "dft", "known_error": "On magnetic metals in our tests, it missed measured formation enthalpies by 0.08 eV per atom and volumes by 2% on average. Its competing phases and elements may have used any of our builds. Put on one zero, their energies agreed within 0.13 meV per atom in nine of ten, but about one magnetic run in fifty ended in another state."}, "notes": ["A learned potential took the relaxation's first steps, and DFT finished it. No distortion of lower symmetry was looked for, except any that an order of spins or orbitals brings, so the crystal may be unstable against one.", "The hull is built from a list of measured and predicted phases of these elements, in the same method. Most of those were relaxed by a learned potential and then loosely by DFT, which in a few left the potential's cell as it was.", "In our tests the cohesive energies of 22 transition metals missed by 0.4 eV per atom on average, and a compound carries its elements' errors in proportion.", "The states at the Fermi level are averaged over about 0.1 eV.", "The formation energy is relative to ω-Ti (lower in r²SCAN than its usual form), ferromagnetic fcc Co (lower in r²SCAN than its usual form) and ferromagnetic fcc Ni.", "r²SCAN puts the magnetic metals Cr, Fe and Co too low in energy beside many of their compounds, so one that has been made can seem unstable, most of all where that element is among its competing phases. In our tests, the formation energies of CoSb, Co₂P, Zr₂Co, HfCo₂, FeGe, FeSi and Cr₃Si lay about 0.1 to 0.2 eV per atom above measured ones, but those of Pt's alloys with Cr or Fe (CrPt₃, FePt, FePt₃ and Fe₃Pt) lay about as far below.", "r²SCAN can give a metal moments that are too large, or that the real one lacks, and can choose the wrong order."], "structure": {"cell": {"a": 4.238, "c": 2.977}, "sites": [["Ti", "2e", 0, 0.5, 0.5], ["Co", "1a", 0, 0, 0], ["Ni", "1c", 0.5, 0.5, 0]], "relaxed_in": "r²SCAN", "before_relaxation": {"source": "a calculated one from the Alexandria database", "space_group": "P4/mmm", "cell": {"a": 4.237, "c": 2.976}, "sites": [["Ti", "2e", 0, 0.5, 0.5], ["Co", "1a", 0, 0, 0], ["Ni", "1c", 0.5, 0.5, 0]]}}, "values": {"formation_energy_eV_per_atom": -0.357, "energy_above_hull_meV_per_atom": 47, "cohesive_energy_eV_per_atom": 5.04, "band_gap_eV": 0.0, "states_at_fermi_level_per_eV_per_atom": 0.81, "unenhanced_sommerfeld_coefficient_mJ_per_K2_per_mol_of_atoms": 1.9, "density_g_per_cm3": 6.63, "volume_Å3_per_atom": 13.37, "magnetic_order": "antiferromagnetic", "kind_of_order_is_decided_in_this_method": true, "net_moment_μB_per_formula_unit": 0.0, "dimensions_of_bonding": 3, "is_polar": false, "nearest_neighbours_Å": {"Ti–Co": 2.59, "Ti–Ni": 2.59}, "neighbours": {"Ti": "4 Co at 2.59 Å, 4 Ni at 2.59 Å and 6 Ti (2 at 2.98 and 4 at 3.00 Å)", "Co": "8 Ti at 2.59 Å, 2 Co at 2.98 Å and 4 Ni at 3.00 Å", "Ni": "8 Ti at 2.59 Å, 2 Ni at 2.98 Å and 4 Co at 3.00 Å"}, "lowest_mixture_of_other_formulas": [{"formula": "TiCo", "space_group": "Pm-3m", "share_of_atoms": 0.5, "formation_energy_eV_per_atom": -0.408, "structure_is_from": "the Materials Project"}, {"formula": "TiNi", "space_group": "Cmcm", "share_of_atoms": 0.5, "formation_energy_eV_per_atom": -0.4, "structure_is_from": "the Materials Project"}], "energy_above_that_mixture_meV_per_atom": 47}, "notes_on_the_results": {"notes": ["Another structure of this formula, one from the Materials Project in space group P4/mmm too but with its atoms arranged differently, lies 8 meV per atom below the crystal. That structure has a formation energy of −0.365 eV per atom and 13.4 Å³ per atom, and is listed with 4 atoms in its primitive cell. On its own mesh of k-points, that structure's gap is zero in r²SCAN."]}, "run_times": {"relaxation_and_ground_state": ["The learned potential PET-OMat, first guess at the structure, which DFT may not use (4 atoms): 14 s on 4 vCPUs (Intel Xeon).", "r²SCAN single point (4 atoms, 160 k-points, spin-polarised): 53 s on 4 vCPUs (Intel Xeon).", "r²SCAN relaxation (4 atoms, 648 k-points, spin-polarised, 6 steps): 16 s on 4 vCPUs (Intel Xeon).", "r²SCAN relaxation, 4 runs (spin-polarised): from 32 s (4 atoms, 3,872 k-points, 5 steps) to 51 s (16 atoms, 200 k-points, 9 steps) on 16 vCPUs (Intel Xeon), summing to 2.9 min.", "r²SCAN single point, 14 runs (light settings): from 5 s (4 atoms, 784 k-points) to 39 s (16 atoms, 196 k-points, spin-polarised) on 4 vCPUs (Intel Xeon), summing to 4.1 min.", "r²SCAN single point, 3 runs (spin-polarised): from 15 s (16 atoms, 256 k-points, light settings) to 54 s (8 atoms, 1,920 k-points) on 16 vCPUs (Intel Xeon), summing to 96 s.", "r²SCAN single point with band energies (8 atoms, 1,920 k-points, bands at 366 k-points, spin-polarised): 37 s on 16 vCPUs (Intel Xeon).", "Together these used 1.7 vCPU-hours."]}}